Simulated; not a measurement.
{"formula": "TbPt2Sn", "space_group": "P6_3/mmc", "property": "surface energy and work function", "of": {"face": "(1 0 -1 0)", "termination": "half a plane of Sn, with TbPt2 at 1.31 Å beneath it as cut"}, "method": {"name": "r²SCAN on a slab", "program": "our DFT code", "known_error": "In our r²SCAN tests, work functions were 0.2 eV too low on average and up to 0.7 (37 faces of 16 crystals), and five elements' mean surface energies within 21% of measurement; compounds' are untested."}, "notes": ["The surface stress is rough: in our test on one face of a metal, it went from 0.8 to 1.9 N/m with the mesh and the thickness.", "The cut leaves half of one plane on each side, and a face that ends in a whole plane can have very different values.", "The cut breaks 14.6 Pt–Sn (2.74 Å), 14.6 Tb–Sn (3.47 Å), 9.7 Tb–Pt (3.00 Å) and 4.9 Pt–Pt (3.07 Å) bonds per nm², for the two new faces together.", "The slab is bare and stoichiometric. A learned potential (PET-OMat) chose its cut and starting positions, from which r²SCAN relaxed it. A reconstruction may have been missed, and no other thickness was tried.", "The values leave out spin–orbit coupling.", "The remaining notes are on the crystal's structure and ground state.", "Tb is calculated as trivalent, with its 4f electrons held in the core, so their moment and levels are left out. Its PAW file is pslibrary's, regenerated with an added f projector that was set by agreement with VASP.", "The ground state's values with spin–orbit coupling are our DFT code's without it, plus the changes that VASP finds in r²SCAN, since our DFT code can't add it with our PAW files that hold 4f electrons in the core."], "caution": "The crystal's structure or ground state is in some doubt; see the notes after the results.", "values": {"surface_energy_J_per_m2": 1.43, "work_function_eV": 4.07, "tensile_surface_stress_averaged_over_directions_N_per_m": 1.4, "outer_atoms_move_out_from_slab_middle_A": {"Sn": 0.04}}, "structure": {"cell": {"a": 4.529, "c": 9.1}, "sites": [["Tb", "2c", "1/3", "2/3", 0.25], ["Pt", "4f", "1/3", "2/3", 0.5885], ["Sn", "2a", 0, 0, 0]], "relaxed_in": "r²SCAN", "starting_structure": "a calculated one from the Materials Project", "slab": {"atoms": 24, "thickness_A": 11.8, "surface_cell": {"a": 4.53, "b": 9.1, "gamma": 90.0}}}, "ground_state": {"method": "r²SCAN", "program": "our DFT code", "energy_above_hull_meV_per_atom": 0, "magnetic_order_without_4f_moments": "none"}, "notes_on_the_results": {"notes": ["Another cut of this face gives 1.42 J/m², as the mean of its two sides.", "The remaining notes are on the crystal's structure and ground state.", "Learned potentials relaxed some other structures of this formula and put them higher, and DFT didn't calculate them, so one may still be lower."]}, "run_times": {"this_property": ["The learned potential PET-OMat, first guess at the structure, which DFT may not use (8 atoms): 7 s on 4 vCPUs (AMD EPYC).", "The learned potential PET-OMat, screening and relaxations of candidate slabs, 3 runs (at most 112 atoms): from 25 s (1 face) to 3.9 min (13 faces) on 16 vCPUs (AMD EPYC), summing to 5.2 min.", "Our DFT code, r²SCAN relaxation in a fixed cell, 6 runs (cell with vacuum): from 18 s (16 atoms, 64 k-points, 5 steps) to 4.4 min (80 atoms, 16 k-points, 6 steps) on 16 vCPUs (AMD EPYC), summing to 10 min.", "Our DFT code, r²SCAN single point, 9 runs: from 17 s (16 atoms, 144 k-points, cell with vacuum) to 2.3 min (40 atoms, 48 k-points, cell with vacuum) on 16 vCPUs, summing to 11 min.", "Our DFT code, r²SCAN single point, 2 runs (8 atoms): 15 s (1,152 k-points) and 62 s (1,224 k-points) on 4 vCPUs (Intel Xeon).", "Together these used 7.0 vCPU-hours.", "These runs were for 6 cuts of its faces together."]}}